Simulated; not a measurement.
{"formula": "MgCo4(P2O7)4", "space_group": "P1", "property": "electric field gradients and quadrupole couplings", "method": {"name": "r²SCAN+U (U = 2.3 eV on Co)", "program": "dft", "known_error": "In our tests on 74 crystals, none a known magnet or with a U, 83 quadrupole couplings lay typically 10% from the measured ones, but small ones can be far off, and in four salts with nearly degenerate d orbitals Fe's Mössbauer splittings were mostly 1.6 to 3 times too large."}, "notes": ["The gradients are for atoms at rest. Vzz is the tensor's principal value of largest size. A coupling is the size of eQVzz/h, for the isotope's tabulated quadrupole moment Q (Stone, IAEA, INDC(NDS)-0833, 2021). A site's number counts its element's sites in the structure's order.", "The gradients are those of the magnetic state, whose order, uneven filling of the orbitals or slight distortion can give a site a gradient or an asymmetry that the structure's symmetry forbids. Where it makes a site's atoms differ, the largest is given. An NQR line leaves out the hyperfine field of that order, which would split it.", "The remaining notes are on the crystal's structure and ground state.", "In our tests on oxides, the gap in r²SCAN with a U missed measured ones by 0.5 eV on average, and was about as often too wide as too narrow.", "r²SCAN+U can choose the wrong magnetic order, or give one to a crystal that really has none."], "caution": "Some of these results are doubtful; see the notes after them.", "structure": {"cell": {"a": 6.928, "b": 8.085, "c": 9.393, "alpha": 90.77, "beta": 108.44, "gamma": 89.66}, "sites": [["Mg", "1a", 0.0034, -0.0018, 0.0037], ["Co", "1a", 0.1933, 0.1665, 0.4154], ["Co", "1a", 0.2214, 0.2364, 0.9035], ["Co", "1a", 0.6151, 0.665, 0.9284], ["Co", "1a", 0.6454, 0.7156, 0.4332], ["P", "1a", 0.3738, 0.8511, 0.6379], ["P", "1a", 0.4005, 0.5119, 0.138], ["P", "1a", 0.444, 0.0151, 0.2206], ["P", "1a", 0.4528, 0.3552, 0.7027], ["P", "1a", 0.84, 0.9046, 0.2172], ["P", "1a", 0.8496, 0.478, 0.7217], ["P", "1a", 0.9807, 0.9798, 0.6329], ["P", "1a", 0.9959, 0.3942, 0.1263], ["O", "1a", 0.014, 0.2514, 0.0214], ["O", "1a", 0.0111, 0.112, 0.5281], ["O", "1a", 0.0253, 0.0474, 0.7952], ["O", "1a", 0.0173, 0.3369, 0.2819], ["O", "1a", 0.0377, 0.0003, 0.2491], ["O", "1a", 0.0563, 0.3964, 0.769], ["O", "1a", 0.1473, 0.8357, 0.6425], ["O", "1a", 0.1637, 0.5291, 0.1267], ["O", "1a", 0.3047, 0.016, 0.0576], ["O", "1a", 0.3258, 0.349, 0.5397], ["O", "1a", 0.3937, 0.157, 0.3117], ["O", "1a", 0.388, 0.0135, 0.56], ["O", "1a", 0.4131, 0.3453, 0.0614], ["O", "1a", 0.4093, 0.2102, 0.7913], ["O", "1a", 0.4099, 0.7183, 0.5324], ["O", "1a", 0.436, 0.5223, 0.7724], ["O", "1a", 0.4382, 0.6536, 0.0423], ["O", "1a", 0.4442, 0.8482, 0.2921], ["O", "1a", 0.5155, 0.8484, 0.7965], ["O", "1a", 0.5296, 0.521, 0.2982], ["O", "1a", 0.6708, 0.0424, 0.2166], ["O", "1a", 0.6899, 0.3345, 0.7142], ["O", "1a", 0.7773, 0.8963, 0.5811], ["O", "1a", 0.7933, 0.4827, 0.0624], ["O", "1a", 0.8026, 0.5569, 0.5698], ["O", "1a", 0.8028, 0.8477, 0.0527], ["O", "1a", 0.8322, 0.6109, 0.8367], ["O", "1a", 0.8347, 0.7678, 0.3215]], "relaxed_in": "r²SCAN+U (U = 2.3 eV on Co)", "starting_structure": "a calculated one from the Materials Project"}, "values": {"sites": {"Mg": {"Vzz_1e21_V_per_m2": -2.33, "asymmetry": 0.54, "isotope": "25Mg", "quadrupole_coupling_size_MHz": 11.2, "highest_NQR_line_MHz": 3.19}, "Co1": {"Vzz_1e21_V_per_m2": 18.1, "asymmetry": 0.33, "Vzz_axis": "towards a neighbouring O", "isotope": "59Co", "quadrupole_coupling_size_MHz": 184, "highest_NQR_line_MHz": 39.0}, "Co2": {"Vzz_1e21_V_per_m2": 17.9, "asymmetry": 0.43, "Vzz_axis": "at 25° to its shortest bond (to O)", "isotope": "59Co", "quadrupole_coupling_size_MHz": 182, "highest_NQR_line_MHz": 38.3}, "Co3": {"Vzz_1e21_V_per_m2": 17.9, "asymmetry": 0.11, "Vzz_axis": "towards a neighbouring O", "isotope": "59Co", "quadrupole_coupling_size_MHz": 182, "highest_NQR_line_MHz": 38.9}, "Co4": {"Vzz_1e21_V_per_m2": 17.5, "asymmetry": 0.2, "Vzz_axis": "at 18° to its shortest bond (to O)", "isotope": "59Co", "quadrupole_coupling_size_MHz": 178, "highest_NQR_line_MHz": 37.9}, "P1": {"Vzz_1e21_V_per_m2": 4.62, "asymmetry": 0.73}, "P2": {"Vzz_1e21_V_per_m2": 5.65, "asymmetry": 0.83}, "P3": {"Vzz_1e21_V_per_m2": 5.09, "asymmetry": 0.18}, "P4": {"Vzz_1e21_V_per_m2": 5.91, "asymmetry": 0.41}, "P5": {"Vzz_1e21_V_per_m2": 5.04, "asymmetry": 0.82}, "P6": {"Vzz_1e21_V_per_m2": 4.02, "asymmetry": 0.64}, "P7": {"Vzz_1e21_V_per_m2": 5.63, "asymmetry": 0.57}, "P8": {"Vzz_1e21_V_per_m2": 4.27, "asymmetry": 0.57}, "O1": {"Vzz_1e21_V_per_m2": 8.78, "asymmetry": 0.33, "isotope": "17O", "quadrupole_coupling_size_MHz": 5.43, "highest_NQR_line_MHz": 1.6}, "O2": {"Vzz_1e21_V_per_m2": 10.1, "asymmetry": 0.24, "isotope": "17O", "quadrupole_coupling_size_MHz": 6.28, "highest_NQR_line_MHz": 1.86}, "O3": {"Vzz_1e21_V_per_m2": 9.83, "asymmetry": 0.61, "isotope": "17O", "quadrupole_coupling_size_MHz": 6.08, "highest_NQR_line_MHz": 1.72}, "O4": {"Vzz_1e21_V_per_m2": -9.64, "asymmetry": 0.83, "isotope": "17O", "quadrupole_coupling_size_MHz": 5.97, "highest_NQR_line_MHz": 1.62}, "O5": {"Vzz_1e21_V_per_m2": 8.68, "asymmetry": 0.57, "isotope": "17O", "quadrupole_coupling_size_MHz": 5.37, "highest_NQR_line_MHz": 1.53}, "O6": {"Vzz_1e21_V_per_m2": 9.91, "asymmetry": 0.13, "isotope": "17O", "quadrupole_coupling_size_MHz": 6.13, "highest_NQR_line_MHz": 1.83}, "O7": {"Vzz_1e21_V_per_m2": 13.3, "asymmetry": 0.48, "isotope": "17O", "quadrupole_coupling_size_MHz": 8.22, "highest_NQR_line_MHz": 2.37}, "O8": {"Vzz_1e21_V_per_m2": 13.6, "asymmetry": 0.44, "isotope": "17O", "quadrupole_coupling_size_MHz": 8.42, "highest_NQR_line_MHz": 2.44}, "O9": {"Vzz_1e21_V_per_m2": 8.84, "asymmetry": 0.46, "isotope": "17O", "quadrupole_coupling_size_MHz": 5.47, "highest_NQR_line_MHz": 1.58}, "O10": {"Vzz_1e21_V_per_m2": 8.94, "asymmetry": 0.18, "isotope": "17O", "quadrupole_coupling_size_MHz": 5.53, "highest_NQR_line_MHz": 1.65}, "O11": {"Vzz_1e21_V_per_m2": 9.24, "asymmetry": 0.36, "isotope": "17O", "quadrupole_coupling_size_MHz": 5.72, "highest_NQR_line_MHz": 1.67}, "O12": {"Vzz_1e21_V_per_m2": -10.2, "asymmetry": 0.34, "isotope": "17O", "quadrupole_coupling_size_MHz": 6.34, "highest_NQR_line_MHz": 1.86}, "O13": {"Vzz_1e21_V_per_m2": 9.7, "asymmetry": 0.38, "isotope": "17O", "quadrupole_coupling_size_MHz": 6.0, "highest_NQR_line_MHz": 1.75}, "O14": {"Vzz_1e21_V_per_m2": 8.1, "asymmetry": 0.36, "isotope": "17O", "quadrupole_coupling_size_MHz": 5.02, "highest_NQR_line_MHz": 1.47}, "O15": {"Vzz_1e21_V_per_m2": -10.3, "asymmetry": 0.3, "isotope": "17O", "quadrupole_coupling_size_MHz": 6.4, "highest_NQR_line_MHz": 1.89}, "O16": {"Vzz_1e21_V_per_m2": 8.92, "asymmetry": 0.22, "isotope": "17O", "quadrupole_coupling_size_MHz": 5.52, "highest_NQR_line_MHz": 1.64}, "O17": {"Vzz_1e21_V_per_m2": 9.37, "asymmetry": 0.44, "isotope": "17O", "quadrupole_coupling_size_MHz": 5.8, "highest_NQR_line_MHz": 1.68}, "O18": {"Vzz_1e21_V_per_m2": 9.48, "asymmetry": 0.3, "isotope": "17O", "quadrupole_coupling_size_MHz": 5.87, "highest_NQR_line_MHz": 1.73}, "O19": {"Vzz_1e21_V_per_m2": 8.23, "asymmetry": 0.53, "isotope": "17O", "quadrupole_coupling_size_MHz": 5.1, "highest_NQR_line_MHz": 1.46}, "O20": {"Vzz_1e21_V_per_m2": 9.31, "asymmetry": 0.38, "isotope": "17O", "quadrupole_coupling_size_MHz": 5.76, "highest_NQR_line_MHz": 1.68}, "O21": {"Vzz_1e21_V_per_m2": 13.2, "asymmetry": 0.45, "isotope": "17O", "quadrupole_coupling_size_MHz": 8.2, "highest_NQR_line_MHz": 2.37}, "O22": {"Vzz_1e21_V_per_m2": 12.9, "asymmetry": 0.45, "isotope": "17O", "quadrupole_coupling_size_MHz": 7.98, "highest_NQR_line_MHz": 2.31}, "O23": {"Vzz_1e21_V_per_m2": 9.74, "asymmetry": 0.08, "isotope": "17O", "quadrupole_coupling_size_MHz": 6.03, "highest_NQR_line_MHz": 1.81}, "O24": {"Vzz_1e21_V_per_m2": -11.5, "asymmetry": 0.33, "isotope": "17O", "quadrupole_coupling_size_MHz": 7.12, "highest_NQR_line_MHz": 2.09}, "O25": {"Vzz_1e21_V_per_m2": 8.79, "asymmetry": 0.56, "isotope": "17O", "quadrupole_coupling_size_MHz": 5.44, "highest_NQR_line_MHz": 1.55}, "O26": {"Vzz_1e21_V_per_m2": 8.63, "asymmetry": 0.75, "isotope": "17O", "quadrupole_coupling_size_MHz": 5.34, "highest_NQR_line_MHz": 1.47}, "O27": {"Vzz_1e21_V_per_m2": -7.47, "asymmetry": 0.85, "isotope": "17O", "quadrupole_coupling_size_MHz": 4.62, "highest_NQR_line_MHz": 1.25}, "O28": {"Vzz_1e21_V_per_m2": 9.19, "asymmetry": 0.45, "isotope": "17O", "quadrupole_coupling_size_MHz": 5.69, "highest_NQR_line_MHz": 1.65}}}, "ground_state": {"method": "r²SCAN+U", "program": "dft", "energy_above_hull_meV_per_atom": 113, "magnetic_order": "ferrimagnetic", "kind_of_order_is_decided_in_this_method": false}, "notes_on_the_results": {"notes": ["By Löwdin's projections, Co1's d orbitals hold 6.78 electrons, and dxy + dx²−y² − (dxz + dyz)/2 − dz² is +0.67, with z along the axis of Vzz; Co2's d orbitals hold 6.83 electrons, and dxy + dx²−y² − (dxz + dyz)/2 − dz² is +0.69, with z along the axis of Vzz; Co3's d orbitals hold 6.80 electrons, and dxy + dx²−y² − (dxz + dyz)/2 − dz² is +0.69, with z along the axis of Vzz. These counts move charge from anions to cations, so they compare only between sites with like neighbours, and to about 0.03 electron. A positive imbalance makes Vzz more positive, but uneven p orbitals, which aren't counted, often outweigh it.", "Where the asymmetry is near 1, Vzz's sign and axis say little.", "The remaining notes are on the crystal's structure and ground state.", "The electrons with a U may settle in several states, and this is the lowest that a search found in this cell."]}, "run_times": {"this_property": ["r²SCAN+U single point with electric field gradients (41 atoms, 90 k-points, spin-polarised): 5.0 min on 16 vCPUs (Intel Xeon).", "r²SCAN+U single point (41 atoms, 90 k-points, spin-polarised): 9.1 min on 16 vCPUs (Intel Xeon).", "Together these used 3.8 vCPU-hours."]}}